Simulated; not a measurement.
{"formula": "Ba4Ga4SnSe12", "space_group": "P-42_1c", "property": "the gap in a hybrid that is tuned to an exact condition in this crystal", "method": {"name": "an optimally tuned hybrid, starting from the crystal as relaxed in r²SCAN+rVV10", "program": "Our DFT code; Quantum ESPRESSO 7.5 and the patched development version 8.0dev_s227 for the tuning; Wannier90 4.0.3", "run_in": "an optimally tuned hybrid with spin–orbit coupling", "in_general": "It is a PBE-based variant of Wing et al.'s hybrid (arXiv:2012.03278). Exact exchange has a share 1/ε∞ at long range. At short range it is tuned until removing an electron from a valence Wannier function costs its level's depth. Elements beyond Ni bring spin–orbit coupling. On 16 simple solids' measured cells, ours missed measured gaps by 0.13 eV on average, 0.4 at worst, allowing for omitted zero-point motion. Quantum ESPRESSO gives the energies, Wannier90 the function, pydefect the images' term and our DFT code the bands. Our own scripts find the share and the function's level and spread, and take spin–orbit coupling and off-mesh edges from a simpler hybrid.", "caveats": ["With r²SCAN's permittivity in place of a hybrid's, this version's gaps lay 0.1 eV under the published method's on average in 16 solids, and 0.3 eV under at most."]}, "notes": ["The crystal as relaxed in r²SCAN+rVV10 was calculated, with no atom moved, in a hybrid based on PBE whose share of exact exchange changes smoothly with the distance between electrons, from one value to another, and is half-way at 1.3 Å. That distance, set by a range parameter of 0.2 per bohr, is held fixed. Quantum ESPRESSO and Wannier90 tuned the share, and our DFT code gave the bands."], "values": {"band_gap_by_the_optimally_tuned_hybrid_in_eV": 2.96, "excess_of_the_least_direct_gap_over_the_band_gap_by_the_optimally_tuned_hybrid_in_eV": 0, "tuned_share_of_exact_exchange_at_short_range_in_%": 38.2, "spread_of_the_Wannier_function_that_it's_tuned_on_in_Å²": 2.64}, "structure": {"cell": {"a": 13.663, "c": 6.487}, "sites": [["Ba", "8e", 0.0207, 0.3062, 0.4534], ["Ga", "8e", 0.1431, 0.7556, 0.9477], ["Sn", "2a", 0, 0, 0], ["Se", "8e", 0.0138, 0.6417, 0.9559], ["Se", "8e", 0.0919, 0.8947, 0.7422], ["Se", "8e", 0.1961, 0.794, 0.2924]], "relaxed_in": "r²SCAN+rVV10", "starting_structure": "a measured one from the Crystallography Open Database"}, "notes_on_the_results": {"notes": ["At long range the share is 16.7%, the inverse of the electronic permittivity, which by perturbation theory in r²SCAN is 6.00, the mean of the principal values 5.89, 5.89 and 6.23.", "The share at short range was tuned on a Wannier function of the topmost isolated valence bands (31 per formula unit). Of the functions nearest to Se, which make up 99% of the levels near the valence top, it had the highest mean level in a first trial. Its centre is at Se, and its spread is 2.64 Å².", "In exact theory, taking an electron out of the highest filled level costs just that level's depth. A solid's bands are too spread out to show whether a hybrid obeys this, so it is asked of the function. In a cell of 84 atoms, with 0.25 eV added for the hole's periodic images, taking the electron out cost 0.20 eV more than the depth at a share of 27%, and within 0.01 eV of the depth at a share of 38%. A straight line through those gives the tuned share, 38.2%. An error of a tenth in the images' term would move that by 1.4 points.", "Band gap in the tuned hybrid, with spin–orbit coupling: 2.96 eV, direct, at Γ. Without the coupling the band gap is 3.11 eV."]}, "run_times": {"this_calculation": ["Our DFT code, r²SCAN DFPT permittivity and Born charges with their ground state (42 atoms, 12 k-points, further k-points of its own for the field's response): 3.3 min on 16 vCPUs (AMD EPYC).", "pydefect, image-charge correction: 1 s on 4 vCPUs (Intel Xeon).", "Our DFT code, PBE-based global hybrid single point with band energies (42 atoms, 4 k-points, bands at 6 k-points): 31 min on 32 vCPUs (Intel Xeon).", "Our DFT code, range-separated hybrid single point (42 atoms, 4 k-points): 14 min on 32 vCPUs (Intel Xeon).", "Our DFT code, r²SCAN+SOC single point with band energies (42 atoms, 6 k-points, with a search for the band edges over many further k-points): 6 s on one H100 GPU.", "Our DFT code, PBE-based global hybrid+SOC single point (42 atoms, 4 k-points): 3.2 h on 32 vCPUs (Intel Xeon)."]}}